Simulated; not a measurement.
{"formula": "Ni6RhZn", "space_group": "P4/mmm", "property": "optical response and colour of a metal", "method": {"name": "r²SCAN", "program": "dft", "known_error": "In our tests on 21 metals, its reflectance near 633 nm missed the measured one by 4 percentage points in the median, but by 19 to 28 in copper, TiN and AuAl₂, and in an earlier test by 38 in VN."}, "notes": ["The spectrum is that of independent particles, without local fields or spin–orbit coupling. The free electrons' damping isn't calculated, but taken as 0.1 eV. The transitions between bands are smeared by 0.1 eV, and their lifetimes, which would smooth peaks and dips, are left out.", "A reflectance is a flat surface's at normal incidence, and the colour is that of its mirror reflection in daylight. They and ε are means over polarisations. The film is free-standing and has that mean ε, and the sunlight is AM1.5G. The sphere is far smaller than the wavelength, and a value for a range is a mean over photon energy.", "These are the figures of the magnetic order that is given, and can change much with that order. The plasma energy and colour can be far off if the moments are false.", "The lowest plasmon is taken as the first energy at which ε₁ rises through zero with an ε₂ under 2, or under 5 if that zero is sharp.", "The remaining notes are on the crystal's structure and ground state.", "r²SCAN can give a metal moments that are too large, or that the real one lacks, and can choose the wrong order."], "caution": "The crystal's structure or ground state is in some doubt; see the notes after the results.", "structure": {"cell": {"a": 3.567, "c": 7.079}, "sites": [["Ni", "1a", 0, 0, 0], ["Ni", "1b", 0, 0, 0.5], ["Ni", "4i", 0, 0.5, 0.2521], ["Rh", "1c", 0.5, 0.5, 0], ["Zn", "1d", 0.5, 0.5, 0.5]], "relaxed_in": "r²SCAN", "starting_structure": "a calculated one from the Alexandria database"}, "values": {"unscreened_plasma_energy_of_free_electrons_eV": 5.62, "least_unscreened_plasma_energy_over_polarisations_eV": 5.3, "polarisation_of_plasmon_and_onset": "none, as they are those of the mean ε", "lowest_plasmon_eV": null, "interband_onset_eV": null, "reflectance_percent": {"450 nm": 65, "550 nm": 69, "633 nm": 70, "650 nm": 70}, "permittivity_at_633_nm": {"ε1": -15, "ε2": 25}, "interband_ε2": {"0.5 eV": 61, "0.75 eV": 69, "1 eV": 66, "1.25 eV": 43, "1.5 eV": 32, "2 eV": 24, "3 eV": 12, "5 eV": 5.1}, "plasmonic_quality_−ε1/ε2_at_633_nm": 0.57, "colour_CIELAB": {"L*": 86, "a*": 0, "b*": 3, "C*": 3}, "sunlight_absorbed_by_an_opaque_piece_percent": 28, "daylight_through_a_10_nm_film_percent": 19, "width_of_hyperbolic_range_eV": 0.0, "absorption_of_a_small_sphere_in_water_um2_per_um3": {"400 to 700 nm": 13, "700 to 1350 nm": 3.1}, "mean_interband_ε2_from_800_to_2500_nm": 55}, "ground_state": {"method": "r²SCAN", "program": "dft", "energy_above_hull_meV_per_atom": 48, "magnetic_order": "ferromagnetic"}, "notes_on_the_results": {"notes": ["The free electrons' plasma energy is 5.62 eV (5.8 across c and 5.3 along c). The mean ε₁ first rises through zero at 10.40 eV, but with an ε₂ of 2.3 that is too damped to count as a plasmon. With such a loss a zero counts only if its width is under a fifth of its energy, and this one's width is more than that energy. The mean ε has no plasmon up to 24 eV.", "Up to 8 eV, the mean ε₂ of the transitions between bands has local peaks of 82 at 0.9 eV and 6.6 at 6.0 eV. It is already over 1 at 0.3 eV, the lowest energy that is looked at, so no onset is given.", "The absorption of a small sphere of it in water has no strong, clear peak between 0.5 and 5 eV, but rises to 95 μm² per μm³ by 5 eV. The sphere's plasmon needs ε₁ near −3.5 and a small ε₂.", "From 0.67 eV to 0.82 eV, ε₁ is negative for one polarisation and positive for another. But to count as hyperbolic it has to be larger in size than ε₂ in both, and no such range is 0.05 eV wide. Within that stretch it comes nearest at 0.76 eV, where ε is −26 + 72i across c and 9.0 + 86i along c.", "The remaining notes are on the crystal's structure and ground state.", "The ground state leaves out spin–orbit coupling, which is strong on Rh, and can change or remove the moments, and with them the order and any gap."]}, "run_times": {"this_property": ["r²SCAN single point with independent-particle optics (8 atoms, 968 k-points, 484-point k-mesh for the optics, 138 bands, k·p interpolation between the k-points, spin-polarised): 6.4 min on 4 vCPUs (Intel Xeon)."]}}